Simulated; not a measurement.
{"formula": "HfTaGa", "space_group": "Fmmm", "property": "electric field gradients and quadrupole couplings", "method": {"name": "r²SCAN", "program": "dft", "known_error": "In our tests on 74 crystals, 83 quadrupole couplings of various elements lay typically 10% from the measured ones, and within 25% four times in five, though small ones can be far off."}, "notes": ["The gradients are for atoms at rest. Vzz is the tensor's principal value of largest size. A coupling is the size of eQVzz/h, for the isotope's tabulated quadrupole moment Q (Stone, IAEA, INDC(NDS)-0833, 2021).", "Spin–orbit coupling is left out, which can move the gradients at and beside Hf and Ta. In our tests it moved some heavy elements' by next to nothing, and Bi's in Bi₂Se₃ by over half."], "caution": "Some of these results are doubtful; see the notes after them.", "values": {"sites": {"Hf": {"Vzz_1e21_V_per_m2": 12.8, "asymmetry": 0.99, "isotope": "177Hf", "quadrupole_coupling_size_MHz": 1042, "highest_NQR_line_MHz": 200}, "Ta": {"Vzz_1e21_V_per_m2": -4.65, "asymmetry": 0.43, "isotope": "181Ta", "quadrupole_coupling_size_MHz": 356, "highest_NQR_line_MHz": 74.9}, "Ga": {"Vzz_1e21_V_per_m2": 6.53, "asymmetry": 0.08, "Vzz_axis": "along a (towards a neighbouring Ga)", "isotope": "69Ga", "quadrupole_coupling_size_MHz": 27.0, "highest_NQR_line_MHz": 13.5}}}, "structure": {"cell": {"a": 5.169, "b": 9.023, "c": 9.236}, "sites": [["Hf", "8h", 0, 0.1567, 0], ["Ta", "8i", 0, 0, 0.3487], ["Ga", "8f", 0.25, 0.25, 0.25]], "relaxed_in": "r²SCAN", "starting_structure": "a calculated one from the Open Quantum Materials Database"}, "ground_state": {"method": "r²SCAN", "program": "dft", "energy_above_hull_meV_per_atom": 28, "magnetic_order": "none"}, "notes_on_the_results": {"notes": ["By Löwdin's projections, Ga's p orbital along the axis of Vzz holds 0.75 electrons, and the two across it 0.97 each on average. These counts move charge from anions to cations, so they compare only between sites with like neighbours, and to about 0.03 electron. In our tests such counts followed large changes of a gradient, but not always those of about 10%.", "At Hf and Ta, a coarser mesh of k-points may change the gradient by up to a quarter, or by 0.04 × 10²¹ V/m² where it is small.", "Where the asymmetry is near 1, Vzz's sign and axis say little."]}, "run_times": {"this_property": ["r²SCAN single point with electric field gradients (6 atoms, 16×16×16 k-mesh): 24 s on 16 vCPUs (AMD EPYC).", "r²SCAN single point with electric field gradients (6 atoms, 12×12×12 k-mesh): 32 s on 4 vCPUs (AMD EPYC).", "r²SCAN single point (6 atoms, 864 k-points): 32 s on 4 vCPUs (AMD EPYC).", "Together these used 11 vCPU-minutes."]}}